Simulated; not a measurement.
{"material": "amorphous SiO₂/largely crystalline HfO₂ with an oxide layer of 75% Sn and 25% Sc", "family": "dipole layers between amorphous silica and largely crystalline hafnia", "design": {"dopant": "Sc", "codopant": "Sn", "share": 75}, "added_cations_1e14_per_cm2": {"Sc": 1.81, "Sn": 5.44}, "method": "Learned potentials made this structure. NEP89 quenched the two films, and PET-MAD relaxed them, and then, with every mass set to 25 u, melted the middle of the stack at 5000 K, held it at 3200 K for 4.5 ps, cooled it to 1400 K in 9 ps and then to 100 K, and relaxed it. r²SCAN at 500 eV (PAW, Γ point, dipole correction) then relaxed it for up to 12 steps, towards 0.12 eV/Å. Atoms tagged 0 stayed where the potentials put them, and those tagged 2 moved as one body. The undoped stacks' and crystalline oxides' values were calculated beforehand in the DFT code, with the same PAW files. A threshold shift is the vacuum step of a blank, which is the same stack with a layer of HfO₂, less this stack's.", "check_against_measurements": "This method missed its check: for six elements, differences between mean shifts were 0.32 V off, where 0.25 was allowed and predicting no change gives 0.44. That supports a large change's direction, and not its size. The other quantities are unchecked. Measured with Sc alone, in other stacks: −0.05 V for a whole film of its oxide, with fixed charge taken out (Adachi et al., ECS Transactions 11(4), 157, 2007). No measured shift was compared for Sn.", "limits": "There is no silicon channel, gate metal or fixed charge, and the layer was put at the interface by hand. The potentials have no explicit long-range electrostatics. PET-MAD's energies favour large dipoles more than r²SCAN's do, so it probably exaggerates differences between layers. The slab's free faces can set its gap. The melt's height is fixed by an assumed volume for each oxide, which the added thickness mostly repeats.", "note": "This is one small glass. Its step scatters from glass to glass by 0.6 to 1.2 V, depending on the layer, so only the mean of many is a prediction. A state's shares are as the DFT code divides it among the atoms, and another division would give other shares.", "zero_of_the_shifts": "The blank only adds HfO₂ to HfO₂, which should shift nothing, yet its vacuum step lies 0.26 ± 0.05 V from that of the stack with no layer, for an unknown cause. So the zero of these shifts is unsure by about that much, and those from the blank were mostly more negative than the measured ones. This layer's mean shift is negative from the blank and positive from the stack with no layer, so the calculation doesn't show which way it moves a threshold.", "threshold_shift_of_all_cells_V": {"mean": -0.063, "standard_error": 0.071, "cells": 120, "mean_from_the_stack_with_no_layer": 0.221}, "r2SCAN": {"vacuum_step_hafnia_less_silica_eV": -0.779, "slab_gap_eV": 3.154, "highest_filled_state_shares": {"Si": 0.0, "O": 0.95, "Hf": 0.04, "Sn": 0.0, "Sc": 0.0}, "lowest_empty_state_shares": {"Si": 0.02, "O": 0.58, "Hf": 0.05, "Sn": 0.34, "Sc": 0.01}, "threshold_shift_V": -0.462, "largest_force_left_eV_per_angstrom": 0.388, "dopants": {"Sc": {"effective_coordination_number": 4.44, "oxygen_bond_angstrom": 2.052, "share_of_its_oxygens_on_Si": 0.33, "share_of_its_oxygens_on_Hf": 0.78}, "Sn": {"effective_coordination_number": 5.15, "oxygen_bond_angstrom": 2.033, "share_of_its_oxygens_on_Si": 0.22, "share_of_its_oxygens_on_Hf": 0.57}}, "Si_O_Si_bridges": 41, "oxygens_on_one_Si": 14, "O_O_bonds": 0}, "structure_from_the_learned_potentials": {"cell_angstrom": [10.5, 10.5, 29.0], "elements": "Si Si O O O O Si Si O Si Si Si O O Si O O O O O Si Si Si O Si Si O O Si Si O Si O O O O O Si Si O O O O O O O O O O O Si O Si O O O Si O O O Si O O O O O O O O Si Si O O O O O Hf Hf Hf O O O Hf O O O O O Hf O Hf O Hf O O O O Hf O O Hf O Hf Hf Hf O O Hf Hf O Hf O O O O O Hf O O O O O Hf Hf Hf O Hf O Hf O O O O O O Hf O O O O O Hf O Hf O O O O Sn Sn Sn O O Sc O O Sn O O O Sn O O O Sn Sc O", "tags": "11101110100010000010101010011111000100001110011001001010010111100110010111211111121212222121212112221222111211222212111221212112221111222222112111111111111111111111111", "positions_angstrom": [[7.696, 9.663, 19.201], [8.224, 0.964, 9.137], [2.017, 5.792, 9.545], [2.651, 1.291, 7.137], [2.971, 9.054, 13.197], [0.08, 9.798, 12.378], [3.795, 8.231, 12.119], [8.625, 1.405, 6.027], [8.622, 4.861, 13.91], [2.862, 2.906, 7.067], [1.826, 6.92, 8.42], [10.411, 3.842, 5.978], [3.817, 6.638, 12.484], [6.499, 3.457, 7.3], [7.624, 4.631, 7.345], [4.256, 3.054, 6.146], [7.015, 5.874, 6.521], [8.949, 10.359, 5.605], [9.781, 6.722, 12.338], [7.37, 8.236, 5.479], [0.175, 0.292, 11.043], [3.783, 0.12, 7.174], [2.937, 4.48, 9.85], [3.461, 9.398, 6.143], [6.677, 7.896, 11.624], [7.291, 8.768, 8.685], [8.755, 1.414, 7.67], [7.808, 1.866, 13.561], [1.386, 4.796, 16.765], [8.46, 3.864, 9.99], [8.17, 4.548, 18.097], [4.876, 5.501, 11.969], [2.096, 7.242, 5.274], [6.136, 8.044, 7.795], [7.091, 1.838, 5.541], [5.199, 4.295, 12.976], [9.135, 4.276, 6.89], [0.604, 6.722, 5.761], [6.324, 7.329, 6.331], [3.176, 3.6, 8.526], [0.343, 1.051, 14.761], [9.773, 6.581, 17.855], [7.782, 2.372, 9.868], [7.843, 4.937, 8.908], [9.776, 2.42, 5.395], [7.377, 8.12, 10.163], [1.446, 8.441, 8.845], [1.421, 3.504, 6.56], [3.222, 7.095, 7.597], [10.087, 3.656, 9.909], [3.409, 7.758, 6.119], [8.639, 8.682, 7.726], [9.406, 5.187, 12.54], [4.869, 7.239, 5.61], [3.143, 8.419, 10.663], [10.0, 7.893, 5.496], [8.78, 8.806, 6.078], [1.589, 0.056, 10.267], [7.026, 10.352, 8.933], [8.255, 4.447, 11.522], [0.571, 3.293, 11.181], [5.324, 8.75, 11.897], [2.114, 3.496, 10.83], [5.224, 0.85, 6.95], [3.758, 9.966, 8.635], [0.225, 4.277, 12.406], [4.321, 4.91, 10.542], [0.204, 5.249, 5.141], [0.657, 6.54, 7.378], [2.522, 9.411, 9.582], [5.748, 2.313, 6.428], [9.393, 0.247, 10.047], [3.739, 9.608, 19.681], [5.871, 0.996, 17.885], [7.855, 2.521, 23.854], [4.974, 7.299, 18.234], [4.905, 4.053, 16.02], [2.034, 2.532, 18.516], [3.885, 7.449, 19.899], [6.365, 9.796, 20.115], [8.964, 2.68, 19.641], [2.605, 6.025, 23.848], [7.293, 6.428, 18.616], [10.296, 2.523, 23.797], [9.075, 7.15, 15.264], [7.857, 6.019, 23.849], [2.598, 9.524, 23.851], [10.25, 7.776, 21.84], [9.001, 7.772, 23.427], [0.813, 4.218, 18.227], [6.414, 9.52, 22.327], [4.401, 5.923, 15.492], [9.002, 0.77, 23.429], [0.22, 8.968, 17.771], [7.527, 4.267, 22.037], [9.001, 9.304, 20.076], [8.272, 0.56, 18.591], [3.748, 0.772, 23.427], [5.0, 0.77, 21.842], [7.53, 0.768, 22.041], [9.852, 4.587, 19.689], [5.001, 7.77, 21.84], [3.748, 7.773, 23.424], [3.751, 4.272, 23.428], [7.419, 2.476, 18.239], [1.917, 6.363, 16.603], [0.93, 2.483, 20.223], [1.165, 6.025, 22.321], [4.425, 0.441, 16.181], [6.09, 5.899, 20.151], [6.415, 6.019, 22.326], [7.528, 7.772, 22.039], [5.0, 4.271, 21.844], [10.252, 0.772, 21.841], [0.811, 0.965, 18.204], [10.297, 6.024, 23.794], [10.44, 7.718, 19.628], [3.306, 0.907, 17.878], [6.221, 2.492, 20.127], [2.278, 7.776, 22.033], [2.28, 0.775, 22.035], [5.05, 2.17, 15.513], [6.414, 2.518, 22.327], [8.539, 5.117, 15.979], [1.162, 9.525, 22.322], [2.696, 3.779, 16.749], [4.835, 0.822, 19.596], [10.292, 9.525, 23.796], [1.165, 2.524, 22.324], [2.603, 2.524, 23.853], [0.078, 4.73, 15.832], [6.809, 4.172, 15.391], [8.744, 6.307, 20.023], [0.753, 5.967, 20.29], [5.039, 9.52, 23.794], [9.002, 4.269, 23.424], [5.045, 2.52, 23.801], [5.047, 6.024, 23.8], [7.85, 9.521, 23.859], [2.279, 4.274, 22.037], [3.42, 5.531, 19.822], [4.838, 4.225, 19.794], [10.251, 4.27, 21.838], [10.015, 0.85, 19.772], [7.524, 8.498, 18.078], [8.478, 2.333, 16.517], [7.614, 8.362, 12.85], [7.087, 6.461, 16.593], [4.058, 7.528, 16.467], [9.45, 8.326, 13.498], [0.282, 7.564, 16.387], [5.578, 3.943, 17.902], [3.06, 0.69, 14.843], [7.319, 8.39, 16.011], [3.625, 2.56, 19.753], [0.3, 1.778, 11.667], [8.918, 1.166, 14.982], [0.675, 8.484, 14.618], [2.862, 9.099, 16.621], [2.09, 7.74, 19.058], [1.608, 10.205, 14.059], [0.932, 9.703, 20.203], [5.413, 9.047, 15.864], [6.267, 6.323, 11.683], [2.052, 9.716, 18.425], [7.02, 3.619, 13.443], [8.556, 9.686, 15.033]]}, "structure_after_r2SCAN": {"cell_angstrom": [10.5, 10.5, 29.0], "elements": "Si Si O O O O Si Si O Si Si Si O O Si O O O O O Si Si Si O Si Si O O Si Si O Si O O O O O Si Si O O O O O O O O O O O Si O Si O O O Si O O O Si O O O O O O O O Si Si O O O O O Hf Hf Hf O O O Hf O O O O O Hf O Hf O Hf O O O O Hf O O Hf O Hf Hf Hf O O Hf Hf O Hf O O O O O Hf O O O O O Hf Hf Hf O Hf O Hf O O O O O O Hf O O O O O Hf O Hf O O O O Sn Sn Sn O O Sc O O Sn O O O Sn O O O Sn Sc O", "tags": "11101110100010000010101010011111000100001110011001001010010111100110010111211111121212222121212112221222111211222212111221212112221111222222112111111111111111111111111", "positions_angstrom": [[7.62, 10.088, 18.745], [8.189, 0.99, 9.123], [2.087, 5.808, 9.548], [2.651, 1.291, 7.137], [3.326, 8.785, 13.639], [0.158, 9.86, 12.136], [3.834, 8.28, 12.186], [8.625, 1.405, 6.027], [8.574, 5.134, 13.711], [2.862, 2.906, 7.067], [1.826, 6.92, 8.42], [10.411, 3.842, 5.978], [3.735, 6.664, 12.185], [6.499, 3.457, 7.3], [7.624, 4.631, 7.345], [4.256, 3.054, 6.146], [7.015, 5.874, 6.521], [8.949, 10.359, 5.605], [9.729, 6.89, 12.034], [7.37, 8.236, 5.479], [0.18, 0.43, 10.917], [3.783, 0.12, 7.174], [2.978, 4.474, 9.851], [3.461, 9.398, 6.143], [6.69, 7.907, 11.602], [7.291, 8.768, 8.685], [8.755, 1.414, 7.67], [8.139, 2.125, 13.366], [1.477, 5.188, 16.319], [8.466, 3.858, 9.951], [8.086, 4.984, 17.742], [4.869, 5.536, 11.915], [2.096, 7.242, 5.274], [6.136, 8.044, 7.795], [7.091, 1.838, 5.541], [5.123, 4.468, 13.097], [9.135, 4.276, 6.89], [0.604, 6.722, 5.761], [6.324, 7.329, 6.331], [3.176, 3.6, 8.526], [0.628, 1.15, 14.719], [9.814, 6.821, 17.464], [7.74, 2.396, 9.838], [7.843, 4.937, 8.908], [9.776, 2.42, 5.395], [7.422, 8.124, 10.161], [1.516, 8.409, 8.968], [1.421, 3.504, 6.56], [3.222, 7.095, 7.597], [10.09, 3.67, 9.84], [3.409, 7.758, 6.119], [8.639, 8.682, 7.726], [9.384, 5.366, 12.35], [4.869, 7.239, 5.61], [2.941, 8.926, 11.016], [10.0, 7.893, 5.496], [8.78, 8.806, 6.078], [1.505, 0.289, 9.978], [7.026, 10.352, 8.933], [8.247, 4.513, 11.426], [0.563, 3.378, 11.142], [5.328, 8.762, 11.772], [2.119, 3.54, 10.837], [5.224, 0.85, 6.95], [3.758, 9.966, 8.635], [0.202, 4.437, 12.294], [4.407, 4.803, 10.523], [0.204, 5.249, 5.141], [0.657, 6.54, 7.378], [2.484, 9.55, 9.615], [5.748, 2.313, 6.428], [9.349, 0.306, 10.016], [3.635, 10.054, 19.21], [5.819, 1.465, 17.446], [7.753, 2.965, 23.388], [4.813, 7.782, 17.661], [4.895, 4.474, 15.497], [1.973, 2.905, 18.046], [3.81, 7.863, 19.373], [6.276, 10.224, 19.642], [8.904, 3.128, 19.199], [2.503, 6.47, 23.382], [7.142, 6.869, 18.179], [10.194, 2.968, 23.331], [9.13, 7.476, 14.948], [7.755, 6.464, 23.383], [2.496, 9.969, 23.386], [10.148, 8.221, 21.374], [8.899, 8.217, 22.961], [0.83, 4.609, 17.75], [6.312, 9.965, 21.861], [4.553, 6.365, 15.018], [8.9, 1.214, 22.963], [0.104, 9.328, 17.312], [7.426, 4.712, 21.571], [8.91, 9.759, 19.647], [8.179, 0.997, 18.152], [3.646, 1.216, 22.961], [4.899, 1.215, 21.376], [7.428, 1.213, 21.575], [9.79, 5.062, 19.192], [4.899, 8.214, 21.374], [3.647, 8.218, 22.958], [3.649, 4.717, 22.963], [7.358, 2.946, 17.799], [2.054, 6.741, 16.216], [0.87, 2.885, 19.746], [1.063, 6.47, 21.855], [4.559, 0.926, 15.745], [5.91, 6.394, 19.682], [6.313, 6.464, 21.86], [7.427, 8.216, 21.573], [4.899, 4.715, 21.378], [10.15, 1.216, 21.375], [0.73, 1.353, 17.743], [10.196, 6.469, 23.328], [10.326, 8.166, 19.199], [3.26, 1.308, 17.349], [6.148, 2.936, 19.668], [2.177, 8.22, 21.567], [2.178, 1.219, 21.57], [5.256, 2.555, 14.999], [6.312, 2.962, 21.861], [8.607, 5.515, 15.712], [1.06, 9.97, 21.856], [2.746, 4.138, 16.27], [4.764, 1.246, 19.147], [10.191, 9.97, 23.33], [1.063, 2.968, 21.858], [2.502, 2.969, 23.387], [0.188, 5.216, 15.365], [6.894, 4.464, 15.267], [8.622, 6.788, 19.55], [0.66, 6.415, 19.83], [4.938, 9.965, 23.328], [8.9, 4.713, 22.958], [4.944, 2.965, 23.335], [4.945, 6.469, 23.334], [7.748, 9.965, 23.394], [2.178, 4.718, 21.571], [3.3, 5.958, 19.312], [4.718, 4.655, 19.322], [10.149, 4.714, 21.373], [9.922, 1.301, 19.323], [7.479, 8.905, 17.637], [8.678, 2.73, 16.226], [7.554, 8.402, 12.879], [7.093, 6.871, 16.162], [3.992, 8.022, 15.802], [9.521, 8.543, 13.185], [0.333, 7.826, 16.055], [5.478, 4.409, 17.463], [3.339, 1.001, 14.202], [7.333, 8.747, 15.503], [3.549, 2.962, 19.284], [0.274, 1.875, 11.629], [9.213, 1.443, 14.824], [0.765, 8.607, 14.263], [2.671, 9.536, 16.09], [1.995, 8.179, 18.58], [1.902, 10.253, 14.145], [0.837, 10.132, 19.744], [5.442, 9.53, 15.482], [6.272, 6.34, 11.672], [1.952, 10.138, 17.966], [7.067, 3.708, 13.41], [8.692, 10.011, 14.689]]}, "run_times": ["melt and quench of 2 cells with the learned potential PET-MAD, 64 runs (167 atoms): 2,119 to 5,516 s each on 4 vCPUs (AMD EPYC, Intel Xeon).", "r²SCAN relaxation, 127 runs (167 atoms): 116 to 1,240 s each on 16 vCPUs (AMD EPYC, Intel Xeon).", "HSE06 single point, 4 runs (167 atoms): 439 to 842 s each on 16 vCPUs (AMD EPYC, Intel Xeon)."]}